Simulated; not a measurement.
{"formula": "C4H14Li2O12P4", "space_group": "C2/c", "property": "Seebeck coefficient against doping and temperature", "of": {"carriers": "electrons"}, "method": {"name": "Boltzmann equation at a constant relaxation time, on r²SCAN's bands with spin–orbit coupling and without rVV10", "program": "The DFT code and BoltzTraP2 26.3.1", "known_error": "In our only tests with gaps over 1 eV in r²SCAN, on three oxides and TiCoSb, whose gaps reach 2.2 eV, it fell short of all 14 measured coefficients, typically by a third."}, "notes": ["BoltzTraP2 interpolated the bands from 136 k-points that symmetry leaves distinct, and misses further points near the edges by about 1 meV.", "Each mass is that of one parabolic band with as many electrons and the same conductivity or Seebeck coefficient.", "The values without an axis are for grains of all orientations side by side. In so low a symmetry the axes are the conductivity's principal ones, which are found anew at each doping and temperature.", "While one sign of carrier conducts, the coefficient depends on how the relaxation time changes with energy, and not on its length. The second set of values has scattering in proportion to the density of states, which in doped crystals missed measurements by more, nearly always falling short, and sometimes had the wrong sign.", "The highest power factor is sought among the dopings of 10¹⁷ to 10²¹ per cm³ that give the coefficient the carriers' own sign, and leave the Fermi level within 0.5 eV of the gap.", "Doping only moves the Fermi level in the static crystal's bands, which is crude at 10²¹ per cm³. Phonon drag and polarons are left out, and whether the crystal can be so doped or so heated isn't calculated.", "The remaining notes are on the crystal's structure and ground state.", "Another structure of this formula may hold other molecules, as an isomer does, and then isn't a form of the same compound.", "The gap in r²SCAN+rVV10 is typically 20 to 30% too narrow, by our tests."], "caution": "The crystal's structure or ground state is in some doubt; see the notes after the results.", "structure": {"cell": {"a": 16.465, "b": 8.95, "c": 4.763, "beta": 107.18}, "sites": [["Li", "4e", 0, 0.0046, 0.25], ["H", "4e", 0, 0.6451, 0.25], ["H", "8f", 0.1134, 0.3475, 0.4699], ["H", "8f", 0.2017, 0.132, 0.7775], ["H", "8f", 0.246, 0.1013, 0.1584], ["C", "8f", 0.2186, 0.1862, 0.9927], ["P", "8f", 0.1207, 0.2448, 0.0499], ["O", "8f", 0.0664, 0.113, 0.0712], ["O", "8f", 0.076, 0.3512, 0.7956], ["O", "8f", 0.1517, 0.3341, 0.3478]], "relaxed_in": "r²SCAN+rVV10", "starting_structure": "a measured one from the Crystallography Open Database"}, "values": {"net_doping_per_cm3": [1e+18, 1e+19, 1e+20, 1e+21], "seebeck_coefficient_microvolt_per_K": {"300 K": [-452, -259, -96, -20], "600 K": [-543, -346, -163, -36], "900 K": [-596, -398, -208, -52]}, "seebeck_coefficient_with_scattering_by_density_of_states_microvolt_per_K": {"300 K": [-402, -212, -64, -7], "600 K": [-492, -296, -118, -14], "900 K": [-543, -345, -158, -27]}, "seebeck_coefficient_by_axis_microvolt_per_K": {"best conducting": {"300 K": [-453, -260, -97, -26], "600 K": [-546, -349, -166, -51], "900 K": [-602, -404, -215, -72]}, "second": {"300 K": [-450, -256, -92, -22], "600 K": [-536, -339, -167, -33], "900 K": [-600, -403, -212, -43]}, "third": {"300 K": [-454, -260, -97, 2], "600 K": [-547, -350, -153, 0], "900 K": [-580, -382, -189, -6]}}, "conductivity_over_relaxation_time_1e18_per_ohm_m_s": {"300 K": [0.039, 0.39, 3.7, 29], "600 K": [0.037, 0.37, 3.6, 27], "900 K": [0.035, 0.35, 3.4, 26]}, "conductivity_over_relaxation_time_by_axis_1e18_per_ohm_m_s": {"best conducting": {"300 K": [0.052, 0.51, 5.0, 43], "600 K": [0.05, 0.5, 4.9, 43], "900 K": [0.049, 0.49, 4.8, 42]}, "second": {"300 K": [0.034, 0.33, 3.1, 28], "600 K": [0.031, 0.31, 3.0, 26], "900 K": [0.03, 0.3, 2.9, 23]}, "third": {"300 K": [0.031, 0.31, 3.1, 15], "600 K": [0.03, 0.3, 2.9, 14], "900 K": [0.028, 0.28, 2.6, 13]}}, "fermi_level_above_the_conduction_band_bottom_eV": {"300 K": [-0.07, -0.01, 0.1, 0.43], "600 K": [-0.2, -0.08, 0.08, 0.42], "900 K": [-0.35, -0.17, 0.04, 0.41]}, "conductivity_mass_in_electron_masses": {"300 K": [0.73, 0.73, 0.75, 0.98], "600 K": [0.76, 0.76, 0.78, 1.0], "900 K": [0.8, 0.8, 0.82, 1.1]}, "seebeck_mass_in_electron_masses": {"300 K": [0.73, 0.73, 0.73, 0.66], "600 K": [0.74, 0.74, 0.74, 0.61], "900 K": [0.74, 0.74, 0.74, 0.59]}, "highest_power_factor_over_relaxation_time_1e10_W_per_m_K2_s": {"300 K": 3.6, "600 K": 9.8, "900 K": 16}, "doping_at_that_power_factor_per_cm3": {"300 K": 6e+19, "600 K": 1e+20, "900 K": 2e+20}, "seebeck_coefficient_at_that_power_factor_microvolt_per_K": {"300 K": -130, "600 K": -137, "900 K": -150}, "gap_of_these_bands_eV": 6.38}, "ground_state": {"method": "r²SCAN+rVV10", "program": "dft", "energy_above_hull_meV_per_atom": 44, "magnetic_order": "none"}, "notes_on_the_results": {"notes": ["The bands have a gap of 6.38 eV, against a gap of 6.38 eV without spin–orbit coupling. Without spin–orbit coupling the ground state has a narrower gap, of 6.26 eV, but these bands' own was kept.", "Within 0.3 eV of their bottom, the conduction bands have minima at Γ (one valley).", "The remaining notes are on the crystal's structure and ground state.", "The crystal's relaxation moved far from the starting structure.", "Its cell's c ends 12% shorter than in the measured structure from which it began, which is beyond the usual error.", "Another structure of this formula, in space group C2/c too but with its atoms arranged differently, lies 16 meV per atom below the crystal."]}, "run_times": {"this_property": ["r²SCAN single point (36 atoms, 40 k-points): 12 s on 4 vCPUs (AMD EPYC).", "r²SCAN single point (36 atoms, 135 k-points): 12 s on 16 vCPUs (AMD EPYC).", "r²SCAN single point with band energies, 2 runs (36 atoms, 40 k-points): 7 s (bands at 10 k-points) and 12 s (bands at 77 k-points) on 16 vCPUs (AMD EPYC).", "r²SCAN+SOC single point with band energies, 3 runs (36 atoms, 40 k-points): from 17 s (bands at 18 k-points) to 57 s (bands at 112 k-points) on 16 vCPUs (AMD EPYC), summing to 99 s.", "BoltzTraP2, band interpolation and Boltzmann transport (36 atoms, 13 bands, 136 irreducible k-points): 5 s on 4 vCPUs (Intel Xeon).", "BoltzTraP2, band interpolation and search for valleys (36 atoms, 13 bands, 136 irreducible k-points): 3 s on 4 vCPUs (Intel Xeon).", "Together these used 36 vCPU-minutes."]}}